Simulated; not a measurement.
{"material": "amorphous SiO₂ on Si", "family": "amorphous insulators on silicon, germanium and other cubic channels", "design": {"channel": "Si", "host": "Si", "guest": "Si", "share": 0.5, "nitrogen": 0}, "what": "one periodic stack of amorphous SiO₂ and Si(001), with two interfaces", "formula": "O102Si131", "method": "A stack is periodic, with two abrupt interfaces on Si(001), and has no native oxide, interlayer, hydrogen or fixed charge. The insulator has just enough extra anions to take the electrons of the faces' cut bonds. The insulator was melted and quenched between the faces by the learned potential PET-MAD, with every mass set to 25 u, under restraints that keep the channel whole, its back bonds free of anions, the anions apart and the film unpolarised. Then r²SCAN relaxed it for up to about eight steps at one k-point, with the channel's inner planes held, and lined up the two sides by the potentials at their atoms. The insulator's edges are medians over 6 cells of the glass alone, which PET-MAD quenched and r²SCAN relaxed. They are from PBE0 with 1/ε∞ of exact exchange, in one snapshot of PET-MAD's zero-point and 300 K vibrations. The channel's edges are HSE06's at r²SCAN's lattice, with the valence edge raised as spin–orbit coupling raises r²SCAN's. The code is our DFT code, but for the channel's lattice and spin–orbit shift and the glass's ε∞, which are VASP's.", "check_against_measurements": {"summary": "This method failed its check, against internal photoemission from one group on 12 channels and photoemission from seven groups on silicon. Between channels, a change in the insulator's conduction edge over the channel's valence edge was 0.68 eV off (root mean square), where 0.5 was allowed and predicting no change gives 0.70. A change of insulator was 0.69 eV off for electrons, against 0.64, and 0.87 for holes, against 0.92. Without silica, both were about twice as far off as predicting no change. Against internal photoemission, the conduction edges of insulators other than silica lay 0.5 eV too low on silicon, on average, and 0.5 eV too high on germanium. Barriers for holes were 0.7 eV too high on average, and Al₂O₃'s and HfO₂'s on silicon 0.9 to 2.3 eV too high. Nine of the alloy channels weren't compared, SiGe among them. The channel's gap, which the barrier for electrons subtracts, is unchecked, as are the density, the permittivity and the bonds.", "properties": {}}, "caveats": ["The potential feels no long-range field, and it sets where the ions near the interface end up, and so the interface's dipole. Melting eight pairs again in r²SCAN moved their mean barriers by up to 0.7 eV, and the standard errors leave that out.", "A stack has a gap if r²SCAN gives it over 0.3 eV at its one k-point. The others are averaged in, and the mean is unsound if they are the majority.", "By our own rule, a cell is partly crystallised if its cations' strongest Bragg peak is over half a perfect crystal's. Glassy ones have 0.15 to 0.4 of it, and some lie between.", "The hybrid's gaps of these glasses can miss those of real films by about 2 eV either way. Silica's is 9.9 eV against a measured 8.9 (Afanas'ev and Stesmans, 2000)."], "against_photoemission": "In this design's mean, the insulator's conduction edge over the channel's valence edge is within 0.1 eV of the median of 3 series of measurements (whose values span 0.2 eV), and the barrier for holes is 1.02 eV above the median of 5 series of measurements (whose values span 0.5 eV).", "this_stack": {"electron_barrier_ev": 3.349, "hole_barrier_ev": null, "r2scan_gap_at_one_k_point_ev": 1.233}, "mean_of_all_stacks": {"electron_barrier_ev": 3.196, "hole_barrier_ev": null, "percent_with_a_gap": 100.0}, "partly_crystallised": false, "strongest_bragg_peak_of_the_cations": 0.223, "mean_atom_of_the_channel_faces": {"bonds_to_insulator_anions": 2.0, "bonds_to_insulator_cations": 0.0, "bonds_along_the_face": 0.0, "share_with_under_four_bonds": 0.0}, "largest_force_left_ev_angstrom": 0.083, "quench_ps": 13.8, "structure_from_learned_potential": {"lattice_angstrom": [[10.88, 0.0, 0.0], [0.0, 10.88, 0.0], [0.0, 0.0, 31.541]], "sites_fractional": [["Si", 0.986, 0.9709, 0.4294], ["Si", 0.2796, 0.2872, 0.4335], ["Si", 0.0358, 0.4996, 0.4322], ["Si", 0.2222, 0.7268, 0.4289], ["Si", 0.5148, 0.0132, 0.4271], ["Si", 0.715, 0.2247, 0.4342], ["Si", 0.4928, 0.4889, 0.4358], ["Si", 0.7734, 0.7721, 0.4266], ["Si", 0.1381, 0.3745, 0.3849], ["Si", 0.372, 0.1298, 0.3901], ["Si", 0.1207, 0.8667, 0.3838], ["Si", 0.3833, 0.6294, 0.3919], ["Si", 0.623, 0.3741, 0.3899], ["Si", 0.8785, 0.1306, 0.3938], ["Si", 0.6287, 0.8764, 0.3851], ["Si", 0.8812, 0.614, 0.3917], ["Si", 0.0013, 0.2496, 0.3466], ["Si", 0.2495, 0.0014, 0.3459], ["Si", 0.9941, 0.7415, 0.3438], ["Si", 0.2584, 0.5073, 0.3449], ["Si", 0.4979, 0.251, 0.3454], ["Si", 0.7565, 0.0066, 0.3456], ["Si", 0.5006, 0.7507, 0.3452], ["Si", 0.7508, 0.4978, 0.3469], ["Si", 0.125, 0.125, 0.3018], ["Si", 0.375, 0.375, 0.3018], ["Si", 0.125, 0.625, 0.3018], ["Si", 0.375, 0.875, 0.3018], ["Si", 0.625, 0.125, 0.3018], ["Si", 0.875, 0.375, 0.3018], ["Si", 0.625, 0.625, 0.3018], ["Si", 0.875, 0.875, 0.3018], ["Si", 0.0, 0.0, 0.2587], ["Si", 0.25, 0.25, 0.2587], ["Si", 0.0, 0.5, 0.2587], ["Si", 0.25, 0.75, 0.2587], ["Si", 0.5, 0.0, 0.2587], ["Si", 0.75, 0.25, 0.2587], ["Si", 0.5, 0.5, 0.2587], ["Si", 0.75, 0.75, 0.2587], ["Si", 0.125, 0.375, 0.2156], ["Si", 0.375, 0.125, 0.2156], ["Si", 0.125, 0.875, 0.2156], ["Si", 0.375, 0.625, 0.2156], ["Si", 0.625, 0.375, 0.2156], ["Si", 0.875, 0.125, 0.2156], ["Si", 0.625, 0.875, 0.2156], ["Si", 0.875, 0.625, 0.2156], ["Si", 0.0, 0.25, 0.1725], ["Si", 0.25, 0.0, 0.1725], ["Si", 0.0, 0.75, 0.1725], ["Si", 0.25, 0.5, 0.1725], ["Si", 0.5, 0.25, 0.1725], ["Si", 0.75, 0.0, 0.1725], ["Si", 0.5, 0.75, 0.1725], ["Si", 0.75, 0.5, 0.1725], ["Si", 0.125, 0.125, 0.1293], ["Si", 0.375, 0.375, 0.1293], ["Si", 0.125, 0.625, 0.1293], ["Si", 0.375, 0.875, 0.1293], ["Si", 0.625, 0.125, 0.1293], ["Si", 0.875, 0.375, 0.1293], ["Si", 0.625, 0.625, 0.1293], ["Si", 0.875, 0.875, 0.1293], ["Si", 0.0062, 0.9974, 0.0854], ["Si", 0.2416, 0.2531, 0.0856], ["Si", 0.0029, 0.4964, 0.0855], ["Si", 0.2539, 0.7538, 0.0837], ["Si", 0.4934, 0.0038, 0.0854], ["Si", 0.7501, 0.251, 0.0869], ["Si", 0.5006, 0.507, 0.0867], ["Si", 0.7515, 0.7494, 0.0875], ["Si", 0.1201, 0.3747, 0.0381], ["Si", 0.3643, 0.1289, 0.0423], ["Si", 0.1393, 0.8833, 0.0381], ["Si", 0.3913, 0.6413, 0.0407], ["Si", 0.6285, 0.3809, 0.0457], ["Si", 0.8776, 0.1275, 0.0454], ["Si", 0.6276, 0.8805, 0.0464], ["Si", 0.8827, 0.6271, 0.0448], ["Si", 0.0051, 0.2197, 0.9956], ["Si", 0.2335, 0.0348, 0.9889], ["Si", 0.9837, 0.777, 0.0034], ["Si", 0.2786, 0.4934, 0.0053], ["Si", 0.4743, 0.2813, 0.0082], ["Si", 0.7705, 0.9838, 0.0054], ["Si", 0.5537, 0.7444, 0.9951], ["Si", 0.7397, 0.5206, 0.0037], ["Si", 0.4644, 0.8974, 0.5123], ["O", 0.616, 0.1146, 0.4438], ["O", 0.4181, 0.6035, 0.7257], ["O", 0.8158, 0.0263, 0.6688], ["O", 0.6143, 0.1296, 0.571], ["O", 0.8675, 0.3614, 0.8896], ["O", 0.1875, 0.9413, 0.792], ["Si", 0.5391, 0.9261, 0.7543], ["O", 0.6786, 0.5496, 0.8517], ["Si", 0.0981, 0.3228, 0.5061], ["O", 0.1393, 0.6057, 0.441], ["O", 0.0244, 0.2072, 0.5268], ["O", 0.4267, 0.1804, 0.7056], ["O", 0.9311, 0.1537, 0.6056], ["Si", 0.7122, 0.3491, 0.7138], ["Si", 0.2073, 0.4663, 0.6677], ["Si", 0.3831, 0.4303, 0.8846], ["O", 0.7803, 0.5101, 0.5051], ["O", 0.2267, 0.5808, 0.967], ["O", 0.6739, 0.6788, 0.5494], ["Si", 0.6508, 0.6164, 0.6527], ["O", 0.5412, 0.2038, 0.9708], ["O", 0.2522, 0.9046, 0.6319], ["O", 0.4148, 0.7795, 0.5958], ["O", 0.4326, 0.0442, 0.6171], ["O", 0.367, 0.9552, 0.5466], ["O", 0.0309, 0.4705, 0.9399], ["O", 0.8505, 0.2371, 0.8088], ["Si", 0.1404, 0.8349, 0.7603], ["O", 0.0635, 0.1375, 0.8149], ["O", 0.8866, 0.5981, 0.8888], ["O", 0.2453, 0.444, 0.9025], ["Si", 0.549, 0.2219, 0.9202], ["O", 0.551, 0.9614, 0.8043], ["Si", 0.3643, 0.9217, 0.5984], ["O", 0.2221, 0.4975, 0.6179], ["O", 0.2796, 0.1478, 0.7742], ["O", 0.4845, 0.3518, 0.91], ["Si", 0.4031, 0.674, 0.5594], ["Si", 0.3876, 0.4358, 0.7938], ["O", 0.7325, 0.2023, 0.7213], ["O", 0.1554, 0.4092, 0.5431], ["O", 0.1168, 0.1279, 0.9809], ["O", 0.0771, 0.3984, 0.6731], ["O", 0.0407, 0.9847, 0.6481], ["O", 0.6321, 0.6181, 0.9925], ["O", 0.5578, 0.5475, 0.4786], ["O", 0.8764, 0.8793, 0.0028], ["O", 0.2242, 0.0706, 0.6949], ["Si", 0.4412, 0.3273, 0.7092], ["Si", 0.5393, 0.8904, 0.8496], ["O", 0.9099, 0.2315, 0.9551], ["O", 0.4877, 0.544, 0.8018], ["O", 0.8224, 0.7973, 0.9167], ["Si", 0.97, 0.7391, 0.9047], ["O", 0.8882, 0.7885, 0.5697], ["O", 0.0092, 0.7395, 0.4991], ["O", 0.5618, 0.7806, 0.7485], ["O", 0.3879, 0.3852, 0.4482], ["O", 0.669, 0.5926, 0.7044], ["Si", 0.1733, 0.5325, 0.5711], ["O", 0.6054, 0.9475, 0.5172], ["Si", 0.7442, 0.3729, 0.5215], ["O", 0.9787, 0.1917, 0.6869], ["O", 0.0609, 0.9771, 0.475], ["O", 0.4468, 0.5655, 0.882], ["Si", 0.5316, 0.1554, 0.6127], ["O", 0.7292, 0.998, 0.9557], ["Si", 0.9047, 0.1818, 0.5566], ["Si", 0.9238, 0.84, 0.8188], ["Si", 0.8401, 0.2252, 0.9092], ["Si", 0.8155, 0.5915, 0.84], ["Si", 0.9402, 0.0909, 0.652], ["O", 0.4365, 0.9435, 0.4643], ["O", 0.8206, 0.0678, 0.538], ["O", 0.2361, 0.7241, 0.7667], ["Si", 0.5451, 0.4284, 0.5891], ["O", 0.0037, 0.8033, 0.7773], ["O", 0.0147, 0.7463, 0.9545], ["O", 0.2339, 0.805, 0.4734], ["O", 0.8683, 0.882, 0.4385], ["O", 0.0461, 0.6112, 0.5738], ["O", 0.7942, 0.4781, 0.9577], ["Si", 0.0146, 0.7405, 0.5514], ["O", 0.1976, 0.5876, 0.6975], ["O", 0.3652, 0.3677, 0.8383], ["O", 0.5332, 0.7082, 0.6632], ["O", 0.6957, 0.9029, 0.5886], ["O", 0.2642, 0.6305, 0.5483], ["O", 0.8755, 0.9814, 0.8129], ["O", 0.9947, 0.8305, 0.8641], ["Si", 0.1677, 0.952, 0.6709], ["Si", 0.6883, 0.0122, 0.5534], ["Si", 0.9215, 0.1181, 0.8281], ["O", 0.7143, 0.7263, 0.4709], ["O", 0.8296, 0.3879, 0.6836], ["O", 0.0154, 0.4128, 0.4749], ["Si", 0.1542, 0.5449, 0.9238], ["O", 0.973, 0.3572, 0.7492], ["O", 0.6297, 0.4929, 0.6251], ["Si", 0.1988, 0.0787, 0.8108], ["O", 0.4848, 0.2994, 0.6075], ["O", 0.5839, 0.8064, 0.9485], ["O", 0.6156, 0.3873, 0.5463], ["O", 0.376, 0.3845, 0.9901], ["Si", 0.7017, 0.8783, 0.925], ["O", 0.1055, 0.6537, 0.8942], ["O", 0.4018, 0.9622, 0.7385], ["O", 0.7418, 0.2838, 0.4805], ["O", 0.7349, 0.4026, 0.7612], ["O", 0.8209, 0.7292, 0.8213], ["O", 0.2893, 0.0078, 0.9411], ["O", 0.2619, 0.4918, 0.774], ["O", 0.4076, 0.9061, 0.8733], ["O", 0.444, 0.345, 0.7597], ["Si", 0.2757, 0.6048, 0.7407], ["O", 0.6499, 0.9322, 0.8806], ["Si", 0.9653, 0.3356, 0.6981], ["O", 0.1184, 0.8541, 0.5501], ["Si", 0.8639, 0.3686, 0.7845], ["O", 0.2545, 0.0824, 0.8586], ["Si", 0.6756, 0.6167, 0.5018], ["O", 0.4591, 0.5419, 0.5735], ["O", 0.6174, 0.1421, 0.6535], ["O", 0.9019, 0.1227, 0.8794], ["Si", 0.7495, 0.7645, 0.5836], ["O", 0.8902, 0.488, 0.8145], ["O", 0.2044, 0.2583, 0.4772], ["O", 0.6924, 0.2149, 0.9083], ["Si", 0.6977, 0.0872, 0.6917], ["Si", 0.1121, 0.8533, 0.4979], ["O", 0.5765, 0.3692, 0.6939], ["Si", 0.8948, 0.4734, 0.9209], ["O", 0.5517, 0.7474, 0.8399], ["Si", 0.3494, 0.0293, 0.8937], ["O", 0.4568, 0.7473, 0.5173], ["O", 0.4664, 0.1201, 0.8971], ["O", 0.8376, 0.315, 0.5553], ["O", 0.328, 0.3899, 0.6835], ["Si", 0.3313, 0.091, 0.7295], ["O", 0.6362, 0.9893, 0.723], ["O", 0.754, 0.6954, 0.6286], ["Si", 0.542, 0.6749, 0.7141], ["Si", 0.5408, 0.6036, 0.8444], ["O", 0.1391, 0.858, 0.7096]]}, "structure_after_r2scan": {"lattice_angstrom": [[10.88, 0.0, 0.0], [0.0, 10.88, 0.0], [0.0, 0.0, 31.541]], "sites_fractional": [["Si", 0.9795, 0.9682, 0.4292], ["Si", 0.2733, 0.2861, 0.4326], ["Si", 0.0318, 0.4996, 0.431], ["Si", 0.2174, 0.7244, 0.4287], ["Si", 0.5101, 0.0107, 0.4263], ["Si", 0.7091, 0.2201, 0.4332], ["Si", 0.486, 0.4849, 0.4341], ["Si", 0.7692, 0.7695, 0.4265], ["Si", 0.1343, 0.3742, 0.3842], ["Si", 0.3681, 0.1291, 0.3901], ["Si", 0.1174, 0.8661, 0.3842], ["Si", 0.3801, 0.6299, 0.3917], ["Si", 0.6195, 0.3714, 0.3894], ["Si", 0.8754, 0.1294, 0.3938], ["Si", 0.6259, 0.8747, 0.385], ["Si", 0.8781, 0.6135, 0.3918], ["Si", 0.9991, 0.2479, 0.3461], ["Si", 0.2476, 0.9997, 0.3457], ["Si", 0.9927, 0.7404, 0.3437], ["Si", 0.2569, 0.5066, 0.3445], ["Si", 0.4954, 0.2489, 0.345], ["Si", 0.7548, 0.0048, 0.3455], ["Si", 0.4992, 0.7494, 0.3447], ["Si", 0.7489, 0.4963, 0.3467], ["Si", 0.125, 0.125, 0.3018], ["Si", 0.375, 0.375, 0.3018], ["Si", 0.125, 0.625, 0.3018], ["Si", 0.375, 0.875, 0.3018], ["Si", 0.625, 0.125, 0.3018], ["Si", 0.875, 0.375, 0.3018], ["Si", 0.625, 0.625, 0.3018], ["Si", 0.875, 0.875, 0.3018], ["Si", 0.0, 0.0, 0.2587], ["Si", 0.25, 0.25, 0.2587], ["Si", 0.0, 0.5, 0.2587], ["Si", 0.25, 0.75, 0.2587], ["Si", 0.5, 0.0, 0.2587], ["Si", 0.75, 0.25, 0.2587], ["Si", 0.5, 0.5, 0.2587], ["Si", 0.75, 0.75, 0.2587], ["Si", 0.125, 0.375, 0.2156], ["Si", 0.375, 0.125, 0.2156], ["Si", 0.125, 0.875, 0.2156], ["Si", 0.375, 0.625, 0.2156], ["Si", 0.625, 0.375, 0.2156], ["Si", 0.875, 0.125, 0.2156], ["Si", 0.625, 0.875, 0.2156], ["Si", 0.875, 0.625, 0.2156], ["Si", 0.0, 0.25, 0.1725], ["Si", 0.25, 0.0, 0.1725], ["Si", 0.0, 0.75, 0.1725], ["Si", 0.25, 0.5, 0.1725], ["Si", 0.5, 0.25, 0.1725], ["Si", 0.75, 0.0, 0.1725], ["Si", 0.5, 0.75, 0.1725], ["Si", 0.75, 0.5, 0.1725], ["Si", 0.125, 0.125, 0.1293], ["Si", 0.375, 0.375, 0.1293], ["Si", 0.125, 0.625, 0.1293], ["Si", 0.375, 0.875, 0.1293], ["Si", 0.625, 0.125, 0.1293], ["Si", 0.875, 0.375, 0.1293], ["Si", 0.625, 0.625, 0.1293], ["Si", 0.875, 0.875, 0.1293], ["Si", 0.0055, 0.9964, 0.0852], ["Si", 0.2411, 0.251, 0.0853], ["Si", 0.0026, 0.4953, 0.0853], ["Si", 0.2548, 0.7521, 0.0838], ["Si", 0.4945, 0.0014, 0.0853], ["Si", 0.7506, 0.2497, 0.087], ["Si", 0.5016, 0.5055, 0.0867], ["Si", 0.751, 0.7489, 0.0875], ["Si", 0.1166, 0.37, 0.0377], ["Si", 0.3629, 0.1237, 0.0422], ["Si", 0.1374, 0.8784, 0.0379], ["Si", 0.388, 0.6355, 0.0404], ["Si", 0.627, 0.3767, 0.0458], ["Si", 0.8727, 0.1226, 0.0448], ["Si", 0.6252, 0.8752, 0.0454], ["Si", 0.8791, 0.6243, 0.0447], ["Si", 0.0027, 0.2119, 0.9955], ["Si", 0.2305, 0.0288, 0.9895], ["Si", 0.9807, 0.7719, 0.0033], ["Si", 0.2758, 0.4862, 0.0053], ["Si", 0.4723, 0.2767, 0.0086], ["Si", 0.768, 0.9766, 0.0039], ["Si", 0.5499, 0.7354, 0.9955], ["Si", 0.7367, 0.5158, 0.0039], ["Si", 0.4465, 0.8884, 0.5097], ["O", 0.6103, 0.1109, 0.445], ["O", 0.4053, 0.58, 0.7243], ["O", 0.7931, 0.0202, 0.6623], ["O", 0.5966, 0.1209, 0.5689], ["O", 0.862, 0.3481, 0.8896], ["O", 0.1788, 0.9268, 0.7927], ["Si", 0.5248, 0.9101, 0.7512], ["O", 0.6701, 0.5382, 0.8525], ["Si", 0.0862, 0.3182, 0.5041], ["O", 0.1378, 0.6018, 0.4416], ["O", 0.005, 0.2041, 0.5226], ["O", 0.4088, 0.1668, 0.7043], ["O", 0.9295, 0.1364, 0.6015], ["Si", 0.6933, 0.3336, 0.7121], ["Si", 0.189, 0.4541, 0.6671], ["Si", 0.377, 0.4168, 0.8842], ["O", 0.7705, 0.5049, 0.5075], ["O", 0.2236, 0.5703, 0.966], ["O", 0.655, 0.6744, 0.5481], ["Si", 0.6354, 0.6009, 0.6496], ["O", 0.5388, 0.1981, 0.9711], ["O", 0.2338, 0.8974, 0.6308], ["O", 0.3954, 0.7734, 0.5939], ["O", 0.4061, 0.0408, 0.6126], ["O", 0.346, 0.9454, 0.5434], ["O", 0.0275, 0.4565, 0.9394], ["O", 0.8397, 0.2198, 0.8071], ["Si", 0.1344, 0.8199, 0.7608], ["O", 0.055, 0.1239, 0.8153], ["O", 0.881, 0.5823, 0.8881], ["O", 0.2394, 0.4306, 0.902], ["Si", 0.5441, 0.2112, 0.9204], ["O", 0.5444, 0.9444, 0.8011], ["Si", 0.3414, 0.9146, 0.5953], ["O", 0.2036, 0.494, 0.6181], ["O", 0.268, 0.1338, 0.7742], ["O", 0.4807, 0.341, 0.9092], ["Si", 0.3871, 0.6664, 0.5577], ["Si", 0.3788, 0.42, 0.7938], ["O", 0.7091, 0.1861, 0.7184], ["O", 0.1411, 0.3968, 0.5438], ["O", 0.1158, 0.1229, 0.9797], ["O", 0.0582, 0.3864, 0.671], ["O", 0.0194, 0.9662, 0.6504], ["O", 0.6296, 0.6104, 0.9896], ["O", 0.5514, 0.543, 0.4769], ["O", 0.8809, 0.8807, 0.9995], ["O", 0.2048, 0.0579, 0.6955], ["Si", 0.4227, 0.3136, 0.7077], ["Si", 0.5333, 0.8759, 0.8472], ["O", 0.9066, 0.2171, 0.9545], ["O", 0.4836, 0.5245, 0.8006], ["O", 0.8136, 0.7792, 0.9176], ["Si", 0.9627, 0.7254, 0.9053], ["O", 0.8715, 0.7776, 0.5674], ["O", 0.9979, 0.7334, 0.4971], ["O", 0.5417, 0.7643, 0.7445], ["O", 0.3804, 0.3841, 0.4482], ["O", 0.6555, 0.5792, 0.7015], ["Si", 0.1569, 0.523, 0.5704], ["O", 0.5876, 0.9366, 0.5166], ["Si", 0.7321, 0.366, 0.5212], ["O", 0.9595, 0.1787, 0.6838], ["O", 0.0517, 0.9732, 0.4756], ["O", 0.4372, 0.5534, 0.8803], ["Si", 0.5092, 0.1479, 0.6092], ["O", 0.7233, 0.9867, 0.954], ["Si", 0.8904, 0.1726, 0.5539], ["Si", 0.9172, 0.8242, 0.8191], ["Si", 0.8343, 0.2117, 0.9091], ["Si", 0.8076, 0.5759, 0.8402], ["Si", 0.9239, 0.0774, 0.6487], ["O", 0.4265, 0.9372, 0.4617], ["O", 0.8035, 0.0598, 0.5361], ["O", 0.2342, 0.7121, 0.7661], ["Si", 0.5297, 0.4188, 0.586], ["O", 0.9997, 0.7835, 0.7785], ["O", 0.0095, 0.733, 0.9547], ["O", 0.2244, 0.8008, 0.4741], ["O", 0.8615, 0.8807, 0.4394], ["O", 0.0293, 0.6012, 0.5717], ["O", 0.7929, 0.4656, 0.9587], ["Si", 0.9987, 0.7307, 0.5492], ["O", 0.1804, 0.5695, 0.6997], ["O", 0.3598, 0.3511, 0.8383], ["O", 0.5115, 0.6843, 0.6598], ["O", 0.6823, 0.8966, 0.5878], ["O", 0.249, 0.6193, 0.5474], ["O", 0.8699, 0.9655, 0.8117], ["O", 0.9849, 0.8184, 0.8648], ["Si", 0.1506, 0.9387, 0.6711], ["Si", 0.6717, 0.0037, 0.5517], ["Si", 0.9124, 0.103, 0.8274], ["O", 0.7113, 0.7209, 0.4708], ["O", 0.8102, 0.3726, 0.6818], ["O", 0.0081, 0.4136, 0.4739], ["Si", 0.1495, 0.5327, 0.9233], ["O", 0.9558, 0.3421, 0.7469], ["O", 0.6197, 0.4768, 0.622], ["Si", 0.1901, 0.0645, 0.8114], ["O", 0.4644, 0.2921, 0.6042], ["O", 0.5746, 0.7985, 0.9482], ["O", 0.5983, 0.3767, 0.5431], ["O", 0.3747, 0.3793, 0.9895], ["Si", 0.6943, 0.8647, 0.9244], ["O", 0.0986, 0.641, 0.8938], ["O", 0.3867, 0.9489, 0.7372], ["O", 0.7388, 0.2812, 0.4793], ["O", 0.7187, 0.3838, 0.7599], ["O", 0.8145, 0.7132, 0.8211], ["O", 0.2852, 0.9954, 0.9414], ["O", 0.2518, 0.4797, 0.7762], ["O", 0.4035, 0.8961, 0.8718], ["O", 0.4263, 0.3294, 0.7582], ["Si", 0.2648, 0.5881, 0.7413], ["O", 0.6457, 0.9128, 0.8783], ["Si", 0.9467, 0.3219, 0.6958], ["O", 0.1028, 0.8443, 0.55], ["Si", 0.8487, 0.3518, 0.7829], ["O", 0.2483, 0.0693, 0.8588], ["Si", 0.6669, 0.6116, 0.5008], ["O", 0.4464, 0.5363, 0.5726], ["O", 0.5904, 0.1314, 0.6509], ["O", 0.8928, 0.1089, 0.8785], ["Si", 0.733, 0.7573, 0.5821], ["O", 0.8757, 0.4707, 0.8131], ["O", 0.1957, 0.2558, 0.4762], ["O", 0.6866, 0.2026, 0.9076], ["Si", 0.6755, 0.074, 0.6873], ["Si", 0.1008, 0.8476, 0.4977], ["O", 0.5575, 0.3582, 0.6925], ["Si", 0.8907, 0.4593, 0.9211], ["O", 0.5399, 0.7329, 0.8364], ["Si", 0.3447, 0.017, 0.894], ["O", 0.4391, 0.7385, 0.5154], ["O", 0.4605, 0.1088, 0.898], ["O", 0.8188, 0.3036, 0.5566], ["O", 0.3082, 0.3734, 0.6818], ["Si", 0.3152, 0.0776, 0.7289], ["O", 0.6188, 0.9705, 0.7178], ["O", 0.7357, 0.6866, 0.627], ["Si", 0.5254, 0.6557, 0.7109], ["Si", 0.5326, 0.5894, 0.8431], ["O", 0.1302, 0.8429, 0.7099]]}, "definitions": "The barrier for holes is the channel's valence edge less the insulator's, and that for electrons is the insulator's conduction edge less the channel's. By our own rule, the glass's valence edge passes over one filled level for every 20 anions, which in oxides usually puts it 0.2 to 0.7 eV under the highest, and with nitrogen can put it further. Its conduction edge passes over up to as many empty levels that are spread over fewer than ten atoms.", "notes_on_the_results": {"why_null": "The main method's barriers for holes are left null, as their mean misses the measurements on this pair by over 1 eV. So are any other method's that miss by as much, and any estimate that is made from them."}, "run_times": ["r²SCAN and HSE06 on the channel's crystal in our DFT code (8 atoms): 26 s on 16 vCPUs (Intel Xeon).", "melt, quench and vibrations of the glass with PET-MAD, 6 runs (117 atoms): 2,438 to 2,602 s each on 4 vCPUs (AMD EPYC).", "r²SCAN relaxation of the glass in our DFT code, 6 runs (117 atoms): 114 to 294 s each on 16 vCPUs (AMD EPYC, Intel Xeon).", "levels of the glass in our DFT code, once with HSE06 and twice with dielectric-dependent PBE0, 6 runs (117 atoms): 205 to 374 s each on 16 vCPUs (AMD EPYC, Intel Xeon).", "melt and quench of the insulator on the channel with PET-MAD, 10 runs (233 atoms): 681 to 1,278 s each on 16 vCPUs (AMD EPYC, Intel Xeon).", "r²SCAN relaxation of the stack in our DFT code, 10 runs (233 atoms): 61 to 306 s each on 16 vCPUs (AMD EPYC, Intel Xeon)."]}